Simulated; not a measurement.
{"formula": "Zr3Ti2Rh3", "space_group": "Immm", "property": "electric field gradients and quadrupole couplings", "method": {"name": "r²SCAN", "program": "dft", "known_error": "In our tests on 74 crystals, none a known magnet or with a U, 83 quadrupole couplings lay typically 10% from the measured ones, but small ones can be far off, and in four salts with nearly degenerate d orbitals Fe's Mössbauer splittings were mostly 1.6 to 3 times too large."}, "notes": ["The gradients are for atoms at rest. Vzz is the tensor's principal value of largest size. A coupling is the size of eQVzz/h, for the isotope's tabulated quadrupole moment Q (Stone, IAEA, INDC(NDS)-0833, 2021). A site's number counts its element's sites in the structure's order.", "The gradients are those of the magnetic state, whose order, uneven filling of the orbitals or slight distortion can give a site a gradient or an asymmetry that the structure's symmetry forbids. Where it makes a site's atoms differ, the largest is given. An NQR line leaves out the hyperfine field of that order, which would split it.", "The remaining notes are on the crystal's structure and ground state.", "r²SCAN can give a metal moments that are too large, or that the real one lacks, and can choose the wrong order."], "caution": "Some of these results are doubtful; see the notes after them.", "structure": {"cell": {"a": 3.367, "b": 4.466, "c": 18.617}, "sites": [["Zr", "2a", 0, 0, 0], ["Zr", "4j", 0.5, 0, 0.3753], ["Ti", "4i", 0, 0, 0.2419], ["Rh", "2c", 0.5, 0.5, 0], ["Rh", "4j", 0.5, 0, 0.1243]], "relaxed_in": "r²SCAN", "starting_structure": "a calculated one from the Alexandria database"}, "values": {"sites": {"Zr1": {"Vzz_1e21_V_per_m2": -2.24, "asymmetry": 0.25, "isotope": "91Zr", "quadrupole_coupling_size_MHz": 9.52, "highest_NQR_line_MHz": 2.82}, "Zr2": {"Vzz_1e21_V_per_m2": 0.57, "asymmetry": 0.48, "isotope": "91Zr", "quadrupole_coupling_size_MHz": 2.42, "highest_NQR_line_MHz": 0.696}, "Ti": {"Vzz_1e21_V_per_m2": -2.0, "asymmetry": 0.08, "Vzz_axis": "along a", "isotope": "49Ti", "quadrupole_coupling_size_MHz": 11.9, "highest_NQR_line_MHz": 2.55}, "Rh1": {"Vzz_1e21_V_per_m2": 2.44, "asymmetry": 0.95}, "Rh2": {"Vzz_1e21_V_per_m2": 2.94, "asymmetry": 0.99}}}, "ground_state": {"method": "r²SCAN", "program": "dft", "energy_above_hull_meV_per_atom": 94, "magnetic_order": "ferromagnetic", "kind_of_order_is_decided_in_this_method": false}, "notes_on_the_results": {"notes": ["At Zr1, Zr2, Rh1 and Rh2, a coarser mesh of k-points may change the gradient by up to a quarter, or by 0.04 × 10²¹ V/m² where it is small.", "Where the asymmetry is near 1, Vzz's sign and axis say little.", "The remaining notes are on the crystal's structure and ground state.", "The magnetic order is undecided, since the lowest states are too close to rank with confidence."]}, "run_times": {"this_property": ["r²SCAN single point with electric field gradients, 2 runs (8 atoms, spin-polarised): 1.7 min (1,620 k-points) and 3.0 min (3,125 k-points) on 16 vCPUs (Intel Xeon)."]}}